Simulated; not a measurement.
{"formula": "RbGdCuS3", "space_group": "Cmcm", "property": "band gap", "method": {"name": "HSE06, without phonons or spin–orbit coupling", "program": "dft", "known_error": "In our tests on 44 magnetic insulators of 3d metals, HSE06 missed the measured gap, mostly an edge of absorption, by 0.7 eV on average, and was usually too wide."}, "notes": ["Whether the gap is direct is judged in the zone of the magnetic cell, which is twice as large as the crystal's primitive cell and folds its bands.", "HSE06 with spin–orbit coupling isn't set up here for magnets.", "The remaining notes are on the crystal's structure and ground state.", "r²SCAN+rVV10 can give a metal moments that are too large, or that the real one lacks, and can choose the wrong order."], "caution": "The crystal's structure or ground state is in some doubt; see the notes after the results.", "structure": {"cell": {"a": 3.997, "b": 13.959, "c": 10.638}, "sites": [["Rb", "4c", 0, 0.2637, 0.25], ["Gd", "4a", 0, 0, 0], ["Cu", "4c", 0, 0.547, 0.25], ["S", "4c", 0, 0.9575, 0.25], ["S", "8f", 0, 0.374, 0.5627]], "relaxed_in": "r²SCAN+rVV10", "starting_structure": "a calculated one from the Open Quantum Materials Database"}, "values": {"band_gap_eV": 0.52, "gap_type": "indirect", "least_direct_gap_eV": 0.9, "band_gap_with_spin_orbit_eV": null}, "ground_state": {"method": "r²SCAN+rVV10", "program": "dft", "energy_above_hull_meV_per_atom": 61, "band_gap_eV": 0.0, "magnetic_order": "antiferromagnetic", "kind_of_order_is_decided_in_this_method": false}, "notes_on_the_results": {"notes": ["The structure was relaxed as a metal's, since r²SCAN+rVV10 leaves it no gap.", "The remaining notes are on the crystal's structure and ground state.", "The magnetic order is undecided, since the lowest states are too close to rank with confidence."]}, "run_times": {"this_property": ["HSE06 single point with band energies, 3 runs (24 atoms, 32 k-points, spin-polarised): from 96 s (bands at 5 k-points) to 2.5 min (bands at 4 k-points) on 32 vCPUs (Intel Xeon), summing to 6.0 min.", "PBEsol+U single point, 2 runs (24 atoms, 6 k-points, spin-polarised): 15 to 17 s each on 4 vCPUs (Intel Xeon).", "PBEsol+U search for the lowest filling of the orbitals (24 atoms, 6 k-points, spin-polarised, light settings): 37 s on 4 vCPUs (Intel Xeon).", "Together these used 3.3 vCPU-hours."]}}